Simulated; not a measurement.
{"formula": "Zr5Si2As", "space_group": "I4/mcm", "property": "orbital make-up of the electronic states", "method": {"name": "r²SCAN, with Löwdin's projections of the states", "program": "our DFT code", "known_error": "In our tests on 61 crystals, our DFT code and VASP agreed within 0.05 eV on a centre and 1 point on a share nine times in ten, but another choice of orbitals often changes a share by 10 to 60% of itself, and typically moves a centre by 0.1 eV, or by 0.3 for an early metal's d and 0.7 for a metal's p."}, "notes": ["Our DFT code projects the states on free atoms' orbitals, made orthogonal by Löwdin's method, and our own script averages over energy, so counts and shares are approximate.", "A shell's centre is the mean energy of the middle 80% of its filled states, over all its element's atoms, and its marks are the means around their 10% and 90% points. Its count includes its share of the bonds, so a formally empty shell has one too.", "Energies are from the Fermi level, and states are counted down to −17 eV. A shell may have gaps between its marks, so its centre is a mean and needn't be a level. Weight in a distant band can pull a mark far out, and the centre too.", "Densities of states are of both spins, and are converged to about 5%, except beside narrow peaks and in dips. Those at the Fermi level are averaged over about 0.1 eV, so beside a steep edge they take in its tail.", "The rest of the states lies in shells that aren't named, such as most elements' outer s, or in no orbital, as between the atoms. Most metals' empty p shells aren't projected on, so their neighbours' counts and shares take in part of that weight."], "structure": {"cell": {"a": 6.964, "c": 12.623}, "sites": [["Zr", "4c", 0, 0, 0], ["Zr", "16l", 0.1657, 0.6657, 0.1462], ["Si", "8h", 0.3717, 0.8717, 0], ["As", "4a", 0, 0, 0.25]], "relaxed_in": "r²SCAN", "starting_structure": "a calculated one from the Alexandria database"}, "values": {"filled_shells": {"Zr 4d": {"electrons_per_atom": 3.2, "centre_eV": -1.68, "lower_mark_eV": -5.3, "upper_mark_eV": -0.3}, "Si 3p": {"electrons_per_atom": 2.9, "centre_eV": -2.94, "lower_mark_eV": -5.4, "upper_mark_eV": -1.3}, "As 4s": {"electrons_per_atom": 1.5, "centre_eV": -11.55, "lower_mark_eV": -11.7, "upper_mark_eV": -10.2}, "As 4p": {"electrons_per_atom": 3.7, "centre_eV": -3.69, "lower_mark_eV": -4.8, "upper_mark_eV": -2.3}}, "states_at_the_fermi_level_per_eV_per_atom": 0.8, "mean_states_per_eV_per_atom_in_ranges_from_the_fermi_level": {"−1.5 to 0 eV": 0.89, "−0.3 to 0 eV": 0.83, "0 to 0.3 eV": 0.69, "0 to 1.5 eV": 0.42}, "shares_at_the_fermi_level_percent": {"Zr 4d": 83, "Si 3p": 6, "As 4p": 1, "the rest": 9}, "states_at_the_fermi_level_per_eV_per_atom_of_its_element": {"Zr 4d": 1.07, "Si 3p": 0.19, "As 4s": 0.016, "As 4p": 0.081}}, "ground_state": {"method": "r²SCAN", "program": "our DFT code", "energy_above_hull_meV_per_atom": 21, "magnetic_order": "none"}, "notes_on_the_results": {"notes": ["Within 1.5 eV of the Fermi level the density of states, per eV and atom and averaged over about 0.1 eV, is highest (1.57) at −0.55 eV. It stays above half of that from −0.78 to −0.23 eV. Within 1.5 eV of the Fermi level it is lowest (0.18) at +0.75 eV."]}, "run_times": {"this_property": ["Our DFT code, r²SCAN single point with density of states (16 atoms, 6×6×6 k-mesh, 11×11×11 k-mesh for the density of states): 34 s on 16 vCPUs (AMD EPYC)."]}}